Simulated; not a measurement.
{"material": "amorphous La₀.₈Hf₀.₂O₁.₆ on GaN", "family": "amorphous insulators on GaN and silicon carbide", "design": {"channel": "GaN", "host": "La", "guest": "Hf", "share": 0.2, "nitrogen": 0}, "what": "one periodic stack of partly crystallised La₀.₈Hf₀.₂O₁.₆ and GaN(0001), with two interfaces", "formula": "Ga120Hf7La28H18N120O65", "method": "Quenched from the melt with the learned potential PET-MAD, and partly relaxed in r²SCAN with the channel's inner planes held. The barriers use this stack's line-up, HSE06 edges for the channel, and dielectric-dependent PBE0 edges for the vibrating glass. The channel is two mirrored halves, whose backs are capped with hydrogen and face each other across a gap.", "check_against_measurements": {"summary": "Barriers for holes were compared with 18 photoemission values from three groups, mostly of simple oxides on GaN. A change of insulator within one group's values was 0.63 eV off, against 1.03 eV for predicting no change, but among the metal oxides alone it was hardly better than predicting no change. Barriers for electrons failed the same check (1.6 eV off, no better than no change), and oxynitrides, the interface's own dipole and the other properties are unchecked.", "properties": {"barrier for holes": {"bar": "missed, with an error in a change of 0.63 eV, where 0.5 was allowed and predicting no change gives 1.03", "least_change_taken_as_resolved": "0.65 eV"}}, "failed": {"barrier for electrons": "an error in a change of 1.63 eV, against a bar of 0.50 and 1.60 for predicting no change"}}, "known_limit": "Against 12 measured cases on GaN and SiC, ten of this method's conduction edges were within about 0.8 eV, as often high as low. MgO's was about 3 eV too low, and that of an oxide of Al and Ti 1.5 eV too high. So a change in the barrier for electrons between insulators was no better than predicting none.", "caveats": ["By our own rule, a cell is partly crystallised if its cations' strongest Bragg peak is over half a perfect crystal's. Glassy ones have 0.15 to 0.4 of it, and some lie between.", "The hybrid's gaps of these glasses can miss those of real films by about 2 eV either way. Silica's is 9.9 eV against a measured 8.9 (Afanas'ev and Stesmans, 2000), and MgO's barriers on GaN are 2.3 eV for holes and 0.1 for electrons, against a measured 1.2 and 2.8 (Supardan and colleagues, 2019)."], "against_photoemission": "This very pair wasn't compared. In the check's La₂O₃ on GaN, the barrier for holes is 0.97 eV below one group's measured value. This design may miss by another amount.", "quench_ps": 13.8, "partly_crystallised": true, "strongest_bragg_peak_of_the_cations": 0.637, "barriers_ev": {"electrons": 2.265, "holes": -0.053}, "r2scan_gap_at_one_k_point_ev": 1.776, "largest_force_left_ev_angstrom": 0.151, "structure_from_learned_potential": {"lattice_angstrom": [[9.567, 5.524, 0.0], [-9.567, 5.524, 0.0], [0.0, 0.0, 46.229]], "sites_fractional": [["Ga", 0.0011, 0.4988, 0.6068], ["Ga", 0.1651, 0.8288, 0.6047], ["Ga", 0.9934, 0.9919, 0.6099], ["Ga", 0.1542, 0.3233, 0.6085], ["Ga", 0.3363, 0.6564, 0.6087], ["Ga", 0.3288, 0.1674, 0.608], ["Ga", 0.5059, 0.4961, 0.6084], ["Ga", 0.6655, 0.8279, 0.5967], ["Ga", 0.4982, 0.9979, 0.6074], ["Ga", 0.6619, 0.3257, 0.6044], ["Ga", 0.8361, 0.662, 0.6067], ["Ga", 0.8283, 0.1651, 0.6044], ["N", 0.1721, 0.663, 0.5933], ["N", 0.3322, 0.9998, 0.5939], ["N", 0.1571, 0.1583, 0.5943], ["N", 0.3321, 0.4889, 0.5948], ["N", 0.4968, 0.828, 0.5931], ["N", 0.4961, 0.3293, 0.5922], ["N", 0.6687, 0.6622, 0.5924], ["N", 0.8327, 0.9974, 0.5928], ["N", 0.661, 0.1596, 0.5914], ["N", 0.8328, 0.4952, 0.5926], ["N", 0.9978, 0.8309, 0.5927], ["N", 0.9961, 0.3307, 0.5921], ["Ga", 0.1674, 0.6657, 0.5509], ["Ga", 0.3334, 0.0011, 0.5512], ["Ga", 0.1655, 0.1657, 0.5517], ["Ga", 0.333, 0.4979, 0.5518], ["Ga", 0.4966, 0.8328, 0.5499], ["Ga", 0.4988, 0.3325, 0.5506], ["Ga", 0.6667, 0.6628, 0.5495], ["Ga", 0.8365, 0.0022, 0.5496], ["Ga", 0.6657, 0.1658, 0.5499], ["Ga", 0.8338, 0.4993, 0.5505], ["Ga", 0.9996, 0.8337, 0.5507], ["Ga", 0.0006, 0.334, 0.5504], ["N", 0.0, 0.5, 0.5369], ["N", 0.1667, 0.8333, 0.5369], ["N", 0.0, 0.0, 0.5369], ["N", 0.1667, 0.3333, 0.5369], ["N", 0.3333, 0.6667, 0.5369], ["N", 0.3333, 0.1667, 0.5369], ["N", 0.5, 0.5, 0.5369], ["N", 0.6667, 0.8333, 0.5369], ["N", 0.5, 0.0, 0.5369], ["N", 0.6667, 0.3333, 0.5369], ["N", 0.8333, 0.6667, 0.5369], ["N", 0.8333, 0.1667, 0.5369], ["Ga", 0.0, 0.5, 0.4946], ["Ga", 0.1667, 0.8333, 0.4946], ["Ga", 0.0, 0.0, 0.4946], ["Ga", 0.1667, 0.3333, 0.4946], ["Ga", 0.3333, 0.6667, 0.4946], ["Ga", 0.3333, 0.1667, 0.4946], ["Ga", 0.5, 0.5, 0.4946], ["Ga", 0.6667, 0.8333, 0.4946], ["Ga", 0.5, 0.0, 0.4946], ["Ga", 0.6667, 0.3333, 0.4946], ["Ga", 0.8333, 0.6667, 0.4946], ["Ga", 0.8333, 0.1667, 0.4946], ["N", 0.1667, 0.6667, 0.4807], ["N", 0.3333, 1.0, 0.4807], ["N", 0.1667, 0.1667, 0.4807], ["N", 0.3333, 0.5, 0.4807], ["N", 0.5, 0.8333, 0.4807], ["N", 0.5, 0.3333, 0.4807], ["N", 0.6667, 0.6667, 0.4807], ["N", 0.8333, 1.0, 0.4807], ["N", 0.6667, 0.1667, 0.4807], ["N", 0.8333, 0.5, 0.4807], ["N", 0.0, 0.8333, 0.4807], ["N", 1.0, 0.3333, 0.4807], ["Ga", 0.1667, 0.6667, 0.4384], ["Ga", 0.3333, 1.0, 0.4384], ["Ga", 0.1667, 0.1667, 0.4384], ["Ga", 0.3333, 0.5, 0.4384], ["Ga", 0.5, 0.8333, 0.4384], ["Ga", 0.5, 0.3333, 0.4384], ["Ga", 0.6667, 0.6667, 0.4384], ["Ga", 0.8333, 1.0, 0.4384], ["Ga", 0.6667, 0.1667, 0.4384], ["Ga", 0.8333, 0.5, 0.4384], ["Ga", 0.0, 0.8333, 0.4384], ["Ga", 1.0, 0.3333, 0.4384], ["N", 0.0, 0.5, 0.4245], ["N", 0.1667, 0.8333, 0.4245], ["N", 0.0, 0.0, 0.4245], ["N", 0.1667, 0.3333, 0.4245], ["N", 0.3333, 0.6667, 0.4245], ["N", 0.3333, 0.1667, 0.4245], ["N", 0.5, 0.5, 0.4245], ["N", 0.6667, 0.8333, 0.4245], ["N", 0.5, 0.0, 0.4245], ["N", 0.6667, 0.3333, 0.4245], ["N", 0.8333, 0.6667, 0.4245], ["N", 0.8333, 0.1667, 0.4245], ["Ga", 0.0, 0.5, 0.3822], ["Ga", 0.1667, 0.8333, 0.3822], ["Ga", 0.0, 0.0, 0.3822], ["Ga", 0.1667, 0.3333, 0.3822], ["Ga", 0.3333, 0.6667, 0.3822], ["Ga", 0.3333, 0.1667, 0.3822], ["Ga", 0.5, 0.5, 0.3822], ["Ga", 0.6667, 0.8333, 0.3822], ["Ga", 0.5, 0.0, 0.3822], ["Ga", 0.6667, 0.3333, 0.3822], ["Ga", 0.8333, 0.6667, 0.3822], ["Ga", 0.8333, 0.1667, 0.3822], ["N", 0.1667, 0.6667, 0.3684], ["N", 0.3333, 1.0, 0.3684], ["N", 0.1667, 0.1667, 0.3684], ["N", 0.3333, 0.5, 0.3684], ["N", 0.5, 0.8333, 0.3684], ["N", 0.5, 0.3333, 0.3684], ["N", 0.6667, 0.6667, 0.3684], ["N", 0.8333, 1.0, 0.3684], ["N", 0.6667, 0.1667, 0.3684], ["N", 0.8333, 0.5, 0.3684], ["N", 0.0, 0.8333, 0.3684], ["N", 1.0, 0.3333, 0.3684], ["H", 0.3333, 1.0, 0.3463], ["H", 0.1667, 0.1667, 0.3463], ["H", 0.3333, 0.5, 0.3463], ["H", 0.5, 0.8333, 0.3463], ["H", 0.6667, 0.6667, 0.3463], ["H", 0.6667, 0.1667, 0.3463], ["H", 0.8333, 0.5, 0.3463], ["H", 0.0, 0.8333, 0.3463], ["H", 1.0, 0.3333, 0.3463], ["Ga", 0.0008, 0.4981, 0.009], ["Ga", 0.1692, 0.8336, 0.9975], ["Ga", 0.0003, 0.9974, 0.9975], ["Ga", 0.1686, 0.3358, 0.0], ["Ga", 0.3361, 0.6658, 0.0082], ["Ga", 0.3419, 0.1641, 0.9999], ["Ga", 0.4999, 0.4975, 0.9994], ["Ga", 0.6656, 0.8286, 0.9982], ["Ga", 0.5031, 0.0036, 0.9986], ["Ga", 0.6666, 0.333, 0.0102], ["Ga", 0.8286, 0.6661, 0.9973], ["Ga", 0.8337, 0.1716, 0.9977], ["N", 0.1676, 0.6661, 0.0145], ["N", 0.3343, 0.9945, 0.014], ["N", 0.1705, 0.1667, 0.0122], ["N", 0.3342, 0.4988, 0.0151], ["N", 0.5016, 0.8351, 0.0136], ["N", 0.5008, 0.3336, 0.0158], ["N", 0.6654, 0.6642, 0.014], ["N", 0.833, 0.0019, 0.0116], ["N", 0.6687, 0.1666, 0.015], ["N", 0.8353, 0.5023, 0.0144], ["N", 0.9998, 0.8297, 0.0123], ["N", 0.9999, 0.3312, 0.015], ["Ga", 0.1677, 0.6695, 0.058], ["Ga", 0.3335, 0.9993, 0.0558], ["Ga", 0.1667, 0.1654, 0.0552], ["Ga", 0.3335, 0.4979, 0.0574], ["Ga", 0.5031, 0.836, 0.0567], ["Ga", 0.4972, 0.3331, 0.0578], ["Ga", 0.6666, 0.6667, 0.0557], ["Ga", 0.8339, 0.9999, 0.0548], ["Ga", 0.6671, 0.1639, 0.0574], ["Ga", 0.8336, 0.5029, 0.0582], ["Ga", 0.0001, 0.8335, 0.0549], ["Ga", 0.9997, 0.3301, 0.0573], ["N", 0.0, 0.5, 0.07], ["N", 0.1667, 0.8333, 0.07], ["N", 0.0, 0.0, 0.07], ["N", 0.1667, 0.3333, 0.07], ["N", 0.3333, 0.6667, 0.07], ["N", 0.3333, 0.1667, 0.07], ["N", 0.5, 0.5, 0.07], ["N", 0.6667, 0.8333, 0.07], ["N", 0.5, 0.0, 0.07], ["N", 0.6667, 0.3333, 0.07], ["N", 0.8333, 0.6667, 0.07], ["N", 0.8333, 0.1667, 0.07], ["Ga", 0.0, 0.5, 0.1124], ["Ga", 0.1667, 0.8333, 0.1124], ["Ga", 0.0, 0.0, 0.1124], ["Ga", 0.1667, 0.3333, 0.1124], ["Ga", 0.3333, 0.6667, 0.1124], ["Ga", 0.3333, 0.1667, 0.1124], ["Ga", 0.5, 0.5, 0.1124], ["Ga", 0.6667, 0.8333, 0.1124], ["Ga", 0.5, 0.0, 0.1124], ["Ga", 0.6667, 0.3333, 0.1124], ["Ga", 0.8333, 0.6667, 0.1124], ["Ga", 0.8333, 0.1667, 0.1124], ["N", 0.1667, 0.6667, 0.1262], ["N", 0.3333, 1.0, 0.1262], ["N", 0.1667, 0.1667, 0.1262], ["N", 0.3333, 0.5, 0.1262], ["N", 0.5, 0.8333, 0.1262], ["N", 0.5, 0.3333, 0.1262], ["N", 0.6667, 0.6667, 0.1262], ["N", 0.8333, 1.0, 0.1262], ["N", 0.6667, 0.1667, 0.1262], ["N", 0.8333, 0.5, 0.1262], ["N", 0.0, 0.8333, 0.1262], ["N", 1.0, 0.3333, 0.1262], ["Ga", 0.1667, 0.6667, 0.1685], ["Ga", 0.3333, 1.0, 0.1685], ["Ga", 0.1667, 0.1667, 0.1685], ["Ga", 0.3333, 0.5, 0.1685], ["Ga", 0.5, 0.8333, 0.1685], ["Ga", 0.5, 0.3333, 0.1685], ["Ga", 0.6667, 0.6667, 0.1685], ["Ga", 0.8333, 1.0, 0.1685], ["Ga", 0.6667, 0.1667, 0.1685], ["Ga", 0.8333, 0.5, 0.1685], ["Ga", 0.0, 0.8333, 0.1685], ["Ga", 1.0, 0.3333, 0.1685], ["N", 0.0, 0.5, 0.1824], ["N", 0.1667, 0.8333, 0.1824], ["N", 0.0, 0.0, 0.1824], ["N", 0.1667, 0.3333, 0.1824], ["N", 0.3333, 0.6667, 0.1824], ["N", 0.3333, 0.1667, 0.1824], ["N", 0.5, 0.5, 0.1824], ["N", 0.6667, 0.8333, 0.1824], ["N", 0.5, 0.0, 0.1824], ["N", 0.6667, 0.3333, 0.1824], ["N", 0.8333, 0.6667, 0.1824], ["N", 0.8333, 0.1667, 0.1824], ["Ga", 0.0, 0.5, 0.2247], ["Ga", 0.1667, 0.8333, 0.2247], ["Ga", 0.0, 0.0, 0.2247], ["Ga", 0.1667, 0.3333, 0.2247], ["Ga", 0.3333, 0.6667, 0.2247], ["Ga", 0.3333, 0.1667, 0.2247], ["Ga", 0.5, 0.5, 0.2247], ["Ga", 0.6667, 0.8333, 0.2247], ["Ga", 0.5, 0.0, 0.2247], ["Ga", 0.6667, 0.3333, 0.2247], ["Ga", 0.8333, 0.6667, 0.2247], ["Ga", 0.8333, 0.1667, 0.2247], ["N", 0.1667, 0.6667, 0.2386], ["N", 0.3333, 1.0, 0.2386], ["N", 0.1667, 0.1667, 0.2386], ["N", 0.3333, 0.5, 0.2386], ["N", 0.5, 0.8333, 0.2386], ["N", 0.5, 0.3333, 0.2386], ["N", 0.6667, 0.6667, 0.2386], ["N", 0.8333, 1.0, 0.2386], ["N", 0.6667, 0.1667, 0.2386], ["N", 0.8333, 0.5, 0.2386], ["N", 0.0, 0.8333, 0.2386], ["N", 1.0, 0.3333, 0.2386], ["H", 0.3333, 1.0, 0.2606], ["H", 0.1667, 0.1667, 0.2606], ["H", 0.3333, 0.5, 0.2606], ["H", 0.5, 0.8333, 0.2606], ["H", 0.6667, 0.6667, 0.2606], ["H", 0.6667, 0.1667, 0.2606], ["H", 0.8333, 0.5, 0.2606], ["H", 0.0, 0.8333, 0.2606], ["H", 1.0, 0.3333, 0.2606], ["La", 0.4792, 0.3551, 0.742], ["O", 0.9559, 0.3351, 0.7619], ["O", 0.1413, 0.8061, 0.6441], ["O", 0.5109, 0.8935, 0.7026], ["La", 0.7949, 0.0028, 0.9305], ["O", 0.7731, 0.2608, 0.8969], ["O", 0.3228, 0.1876, 0.6476], ["La", 0.4643, 0.1216, 0.7959], ["O", 0.1578, 0.3522, 0.9614], ["O", 0.0837, 0.3415, 0.8188], ["O", 0.9781, 0.6286, 0.7772], ["O", 0.4555, 0.1207, 0.7381], ["La", 0.2114, 0.8825, 0.8477], ["O", 0.1036, 0.4285, 0.88], ["Hf", 0.0977, 0.0406, 0.7923], ["O", 0.2122, 0.1041, 0.8912], ["La", 0.2177, 0.8864, 0.7448], ["O", 0.5502, 0.5094, 0.6473], ["O", 0.3647, 0.5974, 0.7854], ["O", 0.604, 0.9215, 0.9], ["La", 0.1231, 0.5466, 0.7953], ["O", 0.4277, 0.8792, 0.8367], ["O", 0.4172, 0.8752, 0.7664], ["La", 0.4158, 0.6909, 0.7365], ["O", 0.3767, 0.1631, 0.9616], ["O", 0.8114, 0.7845, 0.8985], ["La", 0.2099, 0.1939, 0.9388], ["O", 0.2275, 0.9529, 0.7962], ["O", 0.8317, 0.1022, 0.8409], ["La", 0.6154, 0.2519, 0.935], ["O", 0.1861, 0.9166, 0.6944], ["La", 0.0206, 0.3901, 0.9275], ["O", 0.2325, 0.7917, 0.8902], ["La", 0.6213, 0.0726, 0.8665], ["O", 0.262, 0.2855, 0.7174], ["O", 0.7311, 0.4891, 0.752], ["La", 0.639, 0.0539, 0.7397], ["O", 0.3607, 0.6465, 0.6485], ["Hf", 0.4046, 0.2274, 0.8785], ["O", 0.2751, 0.2219, 0.7858], ["La", 0.0415, 0.2086, 0.7339], ["O", 0.4439, 0.1397, 0.8447], ["La", 0.3165, 0.6372, 0.8692], ["O", 0.0081, 0.1782, 0.9108], ["La", 0.7775, 0.7362, 0.7457], ["O", 0.4702, 0.4612, 0.9618], ["O", 0.0048, 0.9944, 0.9577], ["La", 0.9852, 0.76, 0.9272], ["O", 0.1861, 0.6735, 0.726], ["O", 0.0177, 0.4959, 0.6466], ["Hf", 0.8814, 0.2144, 0.803], ["O", 0.3314, 0.3424, 0.8571], ["O", 0.1783, 0.8021, 0.9592], ["La", 0.5482, 0.8316, 0.8025], ["O", 0.8132, 0.1514, 0.6439], ["O", 0.5436, 0.0268, 0.9604], ["O", 0.6481, 0.8083, 0.9593], ["O", 0.0315, 0.9698, 0.8333], ["La", 0.4229, 0.1039, 0.678], ["Hf", 0.7822, 0.5228, 0.7976], ["La", 0.3319, 0.3901, 0.6727], ["O", 0.5026, 0.9856, 0.647], ["O", 0.9451, 0.5496, 0.9123], ["O", 0.5411, 0.5828, 0.726], ["O", 0.1172, 0.3084, 0.6479], ["O", 0.5301, 0.3462, 0.6935], ["O", 0.9518, 0.0999, 0.7816], ["La", 0.4174, 0.4483, 0.8139], ["O", 0.5336, 0.6693, 0.8415], ["Hf", 0.9439, 0.3158, 0.6699], ["Hf", 0.6995, 0.4667, 0.6692], ["O", 0.8061, 0.6345, 0.9588], ["O", 0.0345, 0.9389, 0.7543], ["La", 0.074, 0.2058, 0.8625], ["O", 0.7318, 0.6814, 0.7948], ["O", 0.8211, 0.5948, 0.8409], ["O", 0.9456, 0.9445, 0.6492], ["O", 0.1306, 0.6424, 0.8384], ["Hf", 0.0023, 0.822, 0.67], ["La", 0.9344, 0.5025, 0.7312], ["O", 0.8359, 0.2133, 0.9593], ["O", 0.6697, 0.0956, 0.7909], ["La", 0.2107, 0.6805, 0.6739], ["La", 0.6759, 0.9471, 0.668], ["O", 0.4712, 0.1, 0.9023], ["O", 0.3769, 0.6384, 0.9155], ["O", 0.8479, 0.3831, 0.814], ["O", 0.6503, 0.8548, 0.7532], ["O", 0.8324, 0.1209, 0.7015], ["O", 0.083, 0.4048, 0.7016], ["La", 0.7876, 0.776, 0.8484], ["La", 0.5771, 0.6116, 0.9264], ["O", 0.646, 0.3102, 0.6436], ["O", 0.8164, 0.3858, 0.6892], ["O", 0.8899, 0.6897, 0.7022], ["O", 0.5287, 0.375, 0.9062], ["La", 0.3862, 0.8575, 0.9284], ["La", 0.9152, 0.4704, 0.865], ["O", 0.8459, 0.6481, 0.6464], ["O", 0.5706, 0.3714, 0.7982]]}, "structure_after_r2scan": {"lattice_angstrom": [[9.567, 5.524, 0.0], [-9.567, 5.524, 0.0], [0.0, 0.0, 46.229]], "sites_fractional": [["Ga", 0.0014, 0.5008, 0.6066], ["Ga", 0.167, 0.8316, 0.6056], ["Ga", 0.996, 0.9969, 0.6096], ["Ga", 0.1554, 0.3265, 0.6088], ["Ga", 0.3384, 0.6593, 0.6089], ["Ga", 0.3308, 0.1707, 0.6083], ["Ga", 0.5073, 0.4983, 0.6074], ["Ga", 0.6667, 0.8305, 0.5974], ["Ga", 0.4999, 0.001, 0.6073], ["Ga", 0.6634, 0.3284, 0.6045], ["Ga", 0.8382, 0.6667, 0.6079], ["Ga", 0.8303, 0.169, 0.6046], ["N", 0.1734, 0.6659, 0.5935], ["N", 0.3331, 0.0022, 0.5938], ["N", 0.1594, 0.1623, 0.5941], ["N", 0.3334, 0.4917, 0.5945], ["N", 0.4982, 0.8302, 0.5929], ["N", 0.498, 0.3312, 0.5918], ["N", 0.6714, 0.666, 0.5922], ["N", 0.8337, 0.0004, 0.5927], ["N", 0.6631, 0.1628, 0.5911], ["N", 0.8336, 0.4995, 0.5928], ["N", 0.9999, 0.8339, 0.5931], ["N", 0.9977, 0.3335, 0.5919], ["Ga", 0.1677, 0.6663, 0.5513], ["Ga", 0.3333, 0.0013, 0.5515], ["Ga", 0.1659, 0.1664, 0.5519], ["Ga", 0.3328, 0.4981, 0.552], ["Ga", 0.4968, 0.8329, 0.5501], ["Ga", 0.4989, 0.3325, 0.5506], ["Ga", 0.6673, 0.6636, 0.5498], ["Ga", 0.8365, 0.0025, 0.5499], ["Ga", 0.6659, 0.1663, 0.55], ["Ga", 0.8339, 0.5001, 0.5509], ["Ga", 0.9998, 0.8338, 0.5512], ["Ga", 0.0008, 0.3343, 0.5505], ["N", 0.0, 0.5, 0.5369], ["N", 0.1667, 0.8333, 0.5369], ["N", 0.0, 0.0, 0.5369], ["N", 0.1667, 0.3333, 0.5369], ["N", 0.3333, 0.6667, 0.5369], ["N", 0.3333, 0.1667, 0.5369], ["N", 0.5, 0.5, 0.5369], ["N", 0.6667, 0.8333, 0.5369], ["N", 0.5, 0.0, 0.5369], ["N", 0.6667, 0.3333, 0.5369], ["N", 0.8333, 0.6667, 0.5369], ["N", 0.8333, 0.1667, 0.5369], ["Ga", 0.0, 0.5, 0.4946], ["Ga", 0.1667, 0.8333, 0.4946], ["Ga", 0.0, 0.0, 0.4946], ["Ga", 0.1667, 0.3333, 0.4946], ["Ga", 0.3333, 0.6667, 0.4946], ["Ga", 0.3333, 0.1667, 0.4946], ["Ga", 0.5, 0.5, 0.4946], ["Ga", 0.6667, 0.8333, 0.4946], ["Ga", 0.5, 0.0, 0.4946], ["Ga", 0.6667, 0.3333, 0.4946], ["Ga", 0.8333, 0.6667, 0.4946], ["Ga", 0.8333, 0.1667, 0.4946], ["N", 0.1667, 0.6667, 0.4807], ["N", 0.3333, 1.0, 0.4807], ["N", 0.1667, 0.1667, 0.4807], ["N", 0.3333, 0.5, 0.4807], ["N", 0.5, 0.8333, 0.4807], ["N", 0.5, 0.3333, 0.4807], ["N", 0.6667, 0.6667, 0.4807], ["N", 0.8333, 1.0, 0.4807], ["N", 0.6667, 0.1667, 0.4807], ["N", 0.8333, 0.5, 0.4807], ["N", 0.0, 0.8333, 0.4807], ["N", 1.0, 0.3333, 0.4807], ["Ga", 0.1667, 0.6667, 0.4384], ["Ga", 0.3333, 1.0, 0.4384], ["Ga", 0.1667, 0.1667, 0.4384], ["Ga", 0.3333, 0.5, 0.4384], ["Ga", 0.5, 0.8333, 0.4384], ["Ga", 0.5, 0.3333, 0.4384], ["Ga", 0.6667, 0.6667, 0.4384], ["Ga", 0.8333, 1.0, 0.4384], ["Ga", 0.6667, 0.1667, 0.4384], ["Ga", 0.8333, 0.5, 0.4384], ["Ga", 0.0, 0.8333, 0.4384], ["Ga", 1.0, 0.3333, 0.4384], ["N", 0.0, 0.5, 0.4245], ["N", 0.1667, 0.8333, 0.4245], ["N", 0.0, 0.0, 0.4245], ["N", 0.1667, 0.3333, 0.4245], ["N", 0.3333, 0.6667, 0.4245], ["N", 0.3333, 0.1667, 0.4245], ["N", 0.5, 0.5, 0.4245], ["N", 0.6667, 0.8333, 0.4245], ["N", 0.5, 0.0, 0.4245], ["N", 0.6667, 0.3333, 0.4245], ["N", 0.8333, 0.6667, 0.4245], ["N", 0.8333, 0.1667, 0.4245], ["Ga", 0.0, 0.5, 0.3822], ["Ga", 0.1667, 0.8333, 0.3822], ["Ga", 0.0, 0.0, 0.3822], ["Ga", 0.1667, 0.3333, 0.3822], ["Ga", 0.3333, 0.6667, 0.3822], ["Ga", 0.3333, 0.1667, 0.3822], ["Ga", 0.5, 0.5, 0.3822], ["Ga", 0.6667, 0.8333, 0.3822], ["Ga", 0.5, 0.0, 0.3822], ["Ga", 0.6667, 0.3333, 0.3822], ["Ga", 0.8333, 0.6667, 0.3822], ["Ga", 0.8333, 0.1667, 0.3822], ["N", 0.1667, 0.6667, 0.3684], ["N", 0.3333, 1.0, 0.3684], ["N", 0.1667, 0.1667, 0.3684], ["N", 0.3333, 0.5, 0.3684], ["N", 0.5, 0.8333, 0.3684], ["N", 0.5, 0.3333, 0.3684], ["N", 0.6667, 0.6667, 0.3684], ["N", 0.8333, 1.0, 0.3684], ["N", 0.6667, 0.1667, 0.3684], ["N", 0.8333, 0.5, 0.3684], ["N", 0.0, 0.8333, 0.3684], ["N", 1.0, 0.3333, 0.3684], ["H", 0.3333, 1.0, 0.3463], ["H", 0.1667, 0.1667, 0.3463], ["H", 0.3333, 0.5, 0.3463], ["H", 0.5, 0.8333, 0.3463], ["H", 0.6667, 0.6667, 0.3463], ["H", 0.6667, 0.1667, 0.3463], ["H", 0.8333, 0.5, 0.3463], ["H", 0.0, 0.8333, 0.3463], ["H", 1.0, 0.3333, 0.3463], ["Ga", 0.0006, 0.4992, 0.0077], ["Ga", 0.169, 0.8363, 0.9974], ["Ga", 0.0004, 0.0012, 0.9971], ["Ga", 0.1677, 0.3398, 0.0002], ["Ga", 0.3358, 0.6677, 0.0065], ["Ga", 0.3398, 0.1665, 0.9989], ["Ga", 0.4996, 0.5006, 0.9991], ["Ga", 0.667, 0.8338, 0.9984], ["Ga", 0.5013, 0.0056, 0.9977], ["Ga", 0.6668, 0.3341, 0.0092], ["Ga", 0.8281, 0.6694, 0.9969], ["Ga", 0.8325, 0.1744, 0.9978], ["N", 0.1673, 0.6677, 0.0144], ["N", 0.3338, 0.9983, 0.0139], ["N", 0.1702, 0.1703, 0.0124], ["N", 0.3345, 0.5019, 0.0153], ["N", 0.5007, 0.8375, 0.0134], ["N", 0.5012, 0.3357, 0.0152], ["N", 0.6651, 0.6676, 0.014], ["N", 0.8342, 0.0058, 0.0121], ["N", 0.6667, 0.1672, 0.0153], ["N", 0.8353, 0.5044, 0.0141], ["N", 0.9996, 0.833, 0.0123], ["N", 0.9988, 0.333, 0.0155], ["Ga", 0.1677, 0.6693, 0.0574], ["Ga", 0.3335, 0.9999, 0.0554], ["Ga", 0.1666, 0.166, 0.0548], ["Ga", 0.3336, 0.4988, 0.057], ["Ga", 0.5025, 0.836, 0.0561], ["Ga", 0.4972, 0.3332, 0.0571], ["Ga", 0.6665, 0.6671, 0.0554], ["Ga", 0.8342, 0.0007, 0.0546], ["Ga", 0.6667, 0.164, 0.057], ["Ga", 0.8337, 0.5031, 0.0575], ["Ga", 1.0, 0.834, 0.0545], ["Ga", 0.9996, 0.3307, 0.0571], ["N", 0.0, 0.5, 0.07], ["N", 0.1667, 0.8333, 0.07], ["N", 0.0, 0.0, 0.07], ["N", 0.1667, 0.3333, 0.07], ["N", 0.3333, 0.6667, 0.07], ["N", 0.3333, 0.1667, 0.07], ["N", 0.5, 0.5, 0.07], ["N", 0.6667, 0.8333, 0.07], ["N", 0.5, 0.0, 0.07], ["N", 0.6667, 0.3333, 0.07], ["N", 0.8333, 0.6667, 0.07], ["N", 0.8333, 0.1667, 0.07], ["Ga", 0.0, 0.5, 0.1124], ["Ga", 0.1667, 0.8333, 0.1124], ["Ga", 0.0, 0.0, 0.1124], ["Ga", 0.1667, 0.3333, 0.1124], ["Ga", 0.3333, 0.6667, 0.1124], ["Ga", 0.3333, 0.1667, 0.1124], ["Ga", 0.5, 0.5, 0.1124], ["Ga", 0.6667, 0.8333, 0.1124], ["Ga", 0.5, 0.0, 0.1124], ["Ga", 0.6667, 0.3333, 0.1124], ["Ga", 0.8333, 0.6667, 0.1124], ["Ga", 0.8333, 0.1667, 0.1124], ["N", 0.1667, 0.6667, 0.1262], ["N", 0.3333, 1.0, 0.1262], ["N", 0.1667, 0.1667, 0.1262], ["N", 0.3333, 0.5, 0.1262], ["N", 0.5, 0.8333, 0.1262], ["N", 0.5, 0.3333, 0.1262], ["N", 0.6667, 0.6667, 0.1262], ["N", 0.8333, 1.0, 0.1262], ["N", 0.6667, 0.1667, 0.1262], ["N", 0.8333, 0.5, 0.1262], ["N", 0.0, 0.8333, 0.1262], ["N", 1.0, 0.3333, 0.1262], ["Ga", 0.1667, 0.6667, 0.1685], ["Ga", 0.3333, 1.0, 0.1685], ["Ga", 0.1667, 0.1667, 0.1685], ["Ga", 0.3333, 0.5, 0.1685], ["Ga", 0.5, 0.8333, 0.1685], ["Ga", 0.5, 0.3333, 0.1685], ["Ga", 0.6667, 0.6667, 0.1685], ["Ga", 0.8333, 1.0, 0.1685], ["Ga", 0.6667, 0.1667, 0.1685], ["Ga", 0.8333, 0.5, 0.1685], ["Ga", 0.0, 0.8333, 0.1685], ["Ga", 1.0, 0.3333, 0.1685], ["N", 0.0, 0.5, 0.1824], ["N", 0.1667, 0.8333, 0.1824], ["N", 0.0, 0.0, 0.1824], ["N", 0.1667, 0.3333, 0.1824], ["N", 0.3333, 0.6667, 0.1824], ["N", 0.3333, 0.1667, 0.1824], ["N", 0.5, 0.5, 0.1824], ["N", 0.6667, 0.8333, 0.1824], ["N", 0.5, 0.0, 0.1824], ["N", 0.6667, 0.3333, 0.1824], ["N", 0.8333, 0.6667, 0.1824], ["N", 0.8333, 0.1667, 0.1824], ["Ga", 0.0, 0.5, 0.2247], ["Ga", 0.1667, 0.8333, 0.2247], ["Ga", 0.0, 0.0, 0.2247], ["Ga", 0.1667, 0.3333, 0.2247], ["Ga", 0.3333, 0.6667, 0.2247], ["Ga", 0.3333, 0.1667, 0.2247], ["Ga", 0.5, 0.5, 0.2247], ["Ga", 0.6667, 0.8333, 0.2247], ["Ga", 0.5, 0.0, 0.2247], ["Ga", 0.6667, 0.3333, 0.2247], ["Ga", 0.8333, 0.6667, 0.2247], ["Ga", 0.8333, 0.1667, 0.2247], ["N", 0.1667, 0.6667, 0.2386], ["N", 0.3333, 1.0, 0.2386], ["N", 0.1667, 0.1667, 0.2386], ["N", 0.3333, 0.5, 0.2386], ["N", 0.5, 0.8333, 0.2386], ["N", 0.5, 0.3333, 0.2386], ["N", 0.6667, 0.6667, 0.2386], ["N", 0.8333, 1.0, 0.2386], ["N", 0.6667, 0.1667, 0.2386], ["N", 0.8333, 0.5, 0.2386], ["N", 0.0, 0.8333, 0.2386], ["N", 1.0, 0.3333, 0.2386], ["H", 0.3333, 1.0, 0.2606], ["H", 0.1667, 0.1667, 0.2606], ["H", 0.3333, 0.5, 0.2606], ["H", 0.5, 0.8333, 0.2606], ["H", 0.6667, 0.6667, 0.2606], ["H", 0.6667, 0.1667, 0.2606], ["H", 0.8333, 0.5, 0.2606], ["H", 0.0, 0.8333, 0.2606], ["H", 1.0, 0.3333, 0.2606], ["La", 0.5016, 0.3933, 0.7414], ["O", 0.9751, 0.3724, 0.7618], ["O", 0.1481, 0.8138, 0.6451], ["O", 0.5263, 0.9372, 0.7024], ["La", 0.7899, 0.0128, 0.9278], ["O", 0.7807, 0.2878, 0.8991], ["O", 0.3294, 0.1968, 0.6472], ["La", 0.475, 0.152, 0.7962], ["O", 0.1548, 0.3681, 0.9623], ["O", 0.1013, 0.384, 0.8195], ["O", 0.0012, 0.6701, 0.7765], ["O", 0.4717, 0.1562, 0.7383], ["La", 0.2231, 0.9173, 0.8481], ["O", 0.11, 0.4504, 0.8817], ["Hf", 0.1108, 0.075, 0.7925], ["O", 0.2248, 0.1541, 0.8895], ["La", 0.2244, 0.9133, 0.7445], ["O", 0.5556, 0.5142, 0.6456], ["O", 0.3846, 0.6323, 0.7846], ["O", 0.6039, 0.9567, 0.8976], ["La", 0.1462, 0.5886, 0.7954], ["O", 0.4472, 0.9464, 0.8334], ["O", 0.4289, 0.9077, 0.7661], ["La", 0.4348, 0.7257, 0.7362], ["O", 0.3678, 0.1698, 0.9606], ["O", 0.8103, 0.8165, 0.9], ["La", 0.2046, 0.2088, 0.9383], ["O", 0.2343, 0.9845, 0.7956], ["O", 0.8458, 0.1449, 0.8409], ["La", 0.6202, 0.2732, 0.9343], ["O", 0.2024, 0.9587, 0.6938], ["La", 0.0103, 0.4007, 0.9279], ["O", 0.1944, 0.8407, 0.8943], ["La", 0.635, 0.1186, 0.8651], ["O", 0.2826, 0.3342, 0.7191], ["O", 0.7531, 0.5332, 0.7516], ["La", 0.657, 0.0941, 0.7399], ["O", 0.3633, 0.649, 0.6484], ["Hf", 0.4188, 0.2763, 0.8783], ["O", 0.2855, 0.2574, 0.7867], ["La", 0.0608, 0.2412, 0.7356], ["O", 0.4645, 0.2065, 0.8436], ["La", 0.3321, 0.6314, 0.8688], ["O", 0.0036, 0.1924, 0.9107], ["La", 0.7984, 0.7777, 0.7457], ["O", 0.4672, 0.4715, 0.9615], ["O", 0.0087, 0.0045, 0.9577], ["La", 0.9931, 0.7817, 0.9267], ["O", 0.2021, 0.703, 0.7254], ["O", 0.0117, 0.5003, 0.646], ["Hf", 0.8987, 0.2565, 0.803], ["O", 0.3514, 0.4057, 0.8593], ["O", 0.1801, 0.8069, 0.9596], ["La", 0.5625, 0.8709, 0.8023], ["O", 0.8184, 0.1633, 0.6437], ["O", 0.5356, 0.0345, 0.9597], ["O", 0.6564, 0.8249, 0.9597], ["O", 0.0437, 0.0071, 0.8337], ["La", 0.4355, 0.1168, 0.6791], ["Hf", 0.8038, 0.5651, 0.7973], ["La", 0.339, 0.4027, 0.6721], ["O", 0.5083, 0.992, 0.6463], ["O", 0.9499, 0.5689, 0.913], ["O", 0.5666, 0.6256, 0.724], ["O", 0.1213, 0.3191, 0.6479], ["O", 0.5373, 0.3653, 0.6929], ["O", 0.9666, 0.1378, 0.7828], ["La", 0.433, 0.4784, 0.8126], ["O", 0.5505, 0.7081, 0.8401], ["Hf", 0.9458, 0.3248, 0.6713], ["Hf", 0.7042, 0.4742, 0.668], ["O", 0.8025, 0.6402, 0.9588], ["O", 0.0511, 0.9865, 0.7528], ["La", 0.0812, 0.2342, 0.8623], ["O", 0.7596, 0.7268, 0.795], ["O", 0.8513, 0.6416, 0.8407], ["O", 0.9546, 0.9611, 0.6489], ["O", 0.1642, 0.6793, 0.8407], ["Hf", 0.0213, 0.8492, 0.6706], ["La", 0.9485, 0.5352, 0.7312], ["O", 0.8308, 0.2268, 0.9606], ["O", 0.6878, 0.139, 0.7904], ["La", 0.2071, 0.6743, 0.6742], ["La", 0.6836, 0.9632, 0.6691], ["O", 0.473, 0.1346, 0.9003], ["O", 0.39, 0.67, 0.9146], ["O", 0.8697, 0.4278, 0.8138], ["O", 0.6662, 0.8929, 0.7529], ["O", 0.852, 0.149, 0.7015], ["O", 0.0979, 0.437, 0.6994], ["La", 0.8016, 0.8126, 0.8482], ["La", 0.587, 0.6314, 0.9274], ["O", 0.6514, 0.315, 0.6435], ["O", 0.8213, 0.4008, 0.69], ["O", 0.9254, 0.731, 0.7046], ["O", 0.5516, 0.4142, 0.9061], ["La", 0.3813, 0.8852, 0.9247], ["La", 0.941, 0.5126, 0.8645], ["O", 0.8502, 0.6629, 0.6477], ["O", 0.5921, 0.4136, 0.7966]]}, "definitions": "The barrier for holes is the channel's valence edge less the insulator's, and that for electrons is the insulator's conduction edge less the channel's. By our own rule, the glass's valence edge passes over one filled level for every 20 anions, which in oxides usually puts it 0.2 to 0.7 eV under the highest, and with nitrogen can put it further. Its conduction edge passes over up to as many empty levels that are spread over fewer than ten atoms.", "run_times": ["r²SCAN and HSE06 on the channel's crystal (4 atoms): 11 s on 16 vCPUs (Intel Xeon).", "melt, quench and vibrations of the glass with PET-MAD, 6 runs (91 atoms): 1,328 to 1,493 s each on 4 vCPUs (AMD EPYC).", "r²SCAN relaxation of the glass in the DFT code, 6 runs (91 atoms): 168 to 348 s each on 16 vCPUs (AMD EPYC, Intel Xeon).", "levels of the glass in the DFT code, once with HSE06 and twice with dielectric-dependent PBE0, 6 runs (91 atoms): 283 to 843 s each on 16 vCPUs (AMD EPYC, Intel Xeon).", "melt and quench of the insulator on the channel with PET-MAD, 10 runs (268 atoms): 1,113 to 5,757 s each on 16 vCPUs (AMD EPYC).", "r²SCAN relaxation of the stack in the DFT code, 10 runs (358 atoms): 402 to 1,560 s each on 16 vCPUs (Intel Xeon)."]}